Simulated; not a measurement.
{"series": "A free film of a compound in the phase antipolar orthorhombic (Pbca) with (011) faces, 7 layers of cations thick, at its crystal's own lattice, bare", "what_changes": "the compound", "about": "These values are gathered from the members' own records, and the series may have further members that aren't given here. A pair of members is compared in the methods that have both. The methods disagree on it if two put it in opposite orders, each by more than any stated margin, and it's otherwise too close to tell if one is within that margin. Signs are counted likewise. A percentage is null where the mean size is within the margin. Agreement between methods doesn't show that they're right.", "quantities": [{"quantity": "the mean surface energy of its two faces, in J/m²", "methods_and_checks": ["Single points, in VASP unless another code is named, on r²SCAN+rVV10 structures that the learned potential PET-MAD searched, at 0 K with static nuclei. One-shot HSE06 is HSE06's energy and levels on r²SCAN+rVV10's orbitals, without self-consistency. r²SCAN+rVV10's bare surface energies, as means over Wulff shapes, against 17 measured on oxides, nearly all by calorimetry on powders: 28% off on average (our mark is 25%), and 7 are too large in size; the changes between them are 79% off (mark 50%), and 37 of 49 go the right way. This missed our marks. The measurements disagree too: monoclinic ZrO2 has 3.45 J/m² by its heat of solution (Radha et al., 2009), and 1.93 by that of adsorbing water (Drazin and Castro, 2015). r²SCAN+rVV10's shifts of the outer atoms, against 18 from diffraction on TiO2, Al2O3, MgO and ZnO: 64% off on average (our mark is 40%), and 12 are too large in size; 16 of 18 have the right sign. This missed our marks. A search with twice the effort, from another seed, found a lower form, by over 0.02 J/m², in 0 of 40 bare films that keep their phase. The largest gain was 0.00 J/m², or 0% of their mean surface energy. The records give the forms so found, but a film with no such start may have missed as much."], "members": [{"member": "HfO2", "note": "It was cut through a plane of cations, which left at least one face grooved or stepped, with its outer plane only partly filled. Its layers here are equal groups of cations in order of their heights as cut, and one may span two planes.", "r²SCAN+rVV10": 2.002, "r²SCAN": 1.715, "PBEsol": 1.601, "LDA": 1.863, "one-shot HSE06": 1.542}, {"member": "ZrO2", "note": "It was cut through a plane of cations, which left at least one face grooved or stepped, with its outer plane only partly filled. Its layers here are equal groups of cations in order of their heights as cut, and one may span two planes.", "r²SCAN+rVV10": 1.804, "r²SCAN": 1.541, "PBEsol": 1.45, "LDA": 1.706, "one-shot HSE06": 1.414}, {"member": "Hf0.5Zr0.5O2", "note": "It was cut through a plane of cations, which left at least one face grooved or stepped, with its outer plane only partly filled. Its layers here are equal groups of cations in order of their heights as cut, and one may span two planes.", "r²SCAN+rVV10": 1.896, "r²SCAN": 1.622, "PBEsol": 1.521, "LDA": 1.78, "one-shot HSE06": 1.476}], "agreement": {"margin": 0.02, "all methods": {"on_each_member's_sign": {"agree": 3, "disagree": 0}, "on_each_pair's_order": {"agree": 3, "disagree": 0}}, "r²SCAN against r²SCAN+rVV10": {"on_each_member's_sign": {"agree": 3, "disagree": 0}, "on_each_pair's_order": {"agree": 3, "disagree": 0}, "mean_difference": -0.275, "mean_absolute_difference_as_percent_of_the_mean_size": 14.5, "mean_absolute_difference_in_changes_between_members_as_percent_of_their_mean_size": 12.1}, "PBEsol against r²SCAN+rVV10": {"on_each_member's_sign": {"agree": 3, "disagree": 0}, "on_each_pair's_order": {"agree": 3, "disagree": 0}, "mean_difference": -0.377, "mean_absolute_difference_as_percent_of_the_mean_size": 19.8, "mean_absolute_difference_in_changes_between_members_as_percent_of_their_mean_size": 23.7}, "LDA against r²SCAN+rVV10": {"on_each_member's_sign": {"agree": 3, "disagree": 0}, "on_each_pair's_order": {"agree": 3, "disagree": 0}, "mean_difference": -0.118, "mean_absolute_difference_as_percent_of_the_mean_size": 6.2, "mean_absolute_difference_in_changes_between_members_as_percent_of_their_mean_size": 20.7}, "one-shot HSE06 against r²SCAN+rVV10": {"on_each_member's_sign": {"agree": 3, "disagree": 0}, "on_each_pair's_order": {"agree": 3, "disagree": 0}, "mean_difference": -0.423, "mean_absolute_difference_as_percent_of_the_mean_size": 22.3, "mean_absolute_difference_in_changes_between_members_as_percent_of_their_mean_size": 35.4}}}, {"quantity": "the film's energy over the compound's usual crystal, in meV per cation", "methods_and_checks": ["Single points, in VASP unless another code is named, on r²SCAN+rVV10 structures that the learned potential PET-MAD searched, at 0 K with static nuclei. One-shot HSE06 is HSE06's energy and levels on r²SCAN+rVV10's orbitals, without self-consistency. r²SCAN+rVV10's bare surface energies, as means over Wulff shapes, against 17 measured on oxides, nearly all by calorimetry on powders: 28% off on average (our mark is 25%), and 7 are too large in size; the changes between them are 79% off (mark 50%), and 37 of 49 go the right way. This missed our marks. The measurements disagree too: monoclinic ZrO2 has 3.45 J/m² by its heat of solution (Radha et al., 2009), and 1.93 by that of adsorbing water (Drazin and Castro, 2015). r²SCAN+rVV10's shifts of the outer atoms, against 18 from diffraction on TiO2, Al2O3, MgO and ZnO: 64% off on average (our mark is 40%), and 12 are too large in size; 16 of 18 have the right sign. This missed our marks. A search with twice the effort, from another seed, found a lower form, by over 0.02 J/m², in 0 of 40 bare films that keep their phase. The largest gain was 0.00 J/m², or 0% of their mean surface energy. The records give the forms so found, but a film with no such start may have missed as much."], "members": [{"member": "HfO2", "note": "It was cut through a plane of cations, which left at least one face grooved or stepped, with its outer plane only partly filled. Its layers here are equal groups of cations in order of their heights as cut, and one may span two planes.", "r²SCAN+rVV10": 669.8, "r²SCAN": 597.3, "PBEsol": 558.7, "LDA": 630.1, "one-shot HSE06": 554.5}, {"member": "ZrO2", "note": "It was cut through a plane of cations, which left at least one face grooved or stepped, with its outer plane only partly filled. Its layers here are equal groups of cations in order of their heights as cut, and one may span two planes.", "r²SCAN+rVV10": 613.7, "r²SCAN": 546.0, "PBEsol": 517.3, "LDA": 586.9, "one-shot HSE06": 518.8}, {"member": "Hf0.5Zr0.5O2", "note": "It was cut through a plane of cations, which left at least one face grooved or stepped, with its outer plane only partly filled. Its layers here are equal groups of cations in order of their heights as cut, and one may span two planes.", "r²SCAN+rVV10": 639.0, "r²SCAN": 568.8, "PBEsol": 535.9, "LDA": 606.3, "one-shot HSE06": 535.2}], "agreement": {"margin": 3.0, "all methods": {"on_each_member's_sign": {"agree": 3, "disagree": 0}, "on_each_pair's_order": {"agree": 3, "disagree": 0}}, "r²SCAN against r²SCAN+rVV10": {"on_each_member's_sign": {"agree": 3, "disagree": 0}, "on_each_pair's_order": {"agree": 3, "disagree": 0}, "mean_difference": -70.1, "mean_absolute_difference_as_percent_of_the_mean_size": 10.9, "mean_absolute_difference_in_changes_between_members_as_percent_of_their_mean_size": 8.6}, "PBEsol against r²SCAN+rVV10": {"on_each_member's_sign": {"agree": 3, "disagree": 0}, "on_each_pair's_order": {"agree": 3, "disagree": 0}, "mean_difference": -104.0, "mean_absolute_difference_as_percent_of_the_mean_size": 16.2, "mean_absolute_difference_in_changes_between_members_as_percent_of_their_mean_size": 26.2}, "LDA against r²SCAN+rVV10": {"on_each_member's_sign": {"agree": 3, "disagree": 0}, "on_each_pair's_order": {"agree": 3, "disagree": 0}, "mean_difference": -33.1, "mean_absolute_difference_as_percent_of_the_mean_size": 5.2, "mean_absolute_difference_in_changes_between_members_as_percent_of_their_mean_size": 23.0}, "one-shot HSE06 against r²SCAN+rVV10": {"on_each_member's_sign": {"agree": 3, "disagree": 0}, "on_each_pair's_order": {"agree": 3, "disagree": 0}, "mean_difference": -105.0, "mean_absolute_difference_as_percent_of_the_mean_size": 16.3, "mean_absolute_difference_in_changes_between_members_as_percent_of_their_mean_size": 36.4}}}, {"quantity": "the film's gap, in eV", "methods_and_checks": ["Single points, in VASP unless another code is named, on r²SCAN+rVV10 structures that the learned potential PET-MAD searched, at 0 K with static nuclei. One-shot HSE06 is HSE06's energy and levels on r²SCAN+rVV10's orbitals, without self-consistency. The crystals' ionisation energies in HSE06, one-shot or self-consistent, against 9 from photoemission on oxides and GaN: 7% off on average (our mark is 10%), and 3 are too large in size; the changes between them are 71% off (mark 50%), and 24 of 27 go the right way. This missed our marks. A search with twice the effort, from another seed, found a lower form, by over 0.02 J/m², in 0 of 40 bare films that keep their phase. The largest gain was 0.00 J/m², or 0% of their mean surface energy. The records give the forms so found, but a film with no such start may have missed as much. One-shot gaps are wider than self-consistent ones by 10% in TiO2, 32% in CeO2, and within 5% of them in our other compounds that had both."], "members": [{"member": "HfO2", "note": "It was cut through a plane of cations, which left at least one face grooved or stepped, with its outer plane only partly filled. Its layers here are equal groups of cations in order of their heights as cut, and one may span two planes.", "r²SCAN+rVV10": 4.21, "one-shot HSE06": 5.42}, {"member": "ZrO2", "note": "It was cut through a plane of cations, which left at least one face grooved or stepped, with its outer plane only partly filled. Its layers here are equal groups of cations in order of their heights as cut, and one may span two planes.", "r²SCAN+rVV10": 3.92, "one-shot HSE06": 5.14}, {"member": "Hf0.5Zr0.5O2", "note": "It was cut through a plane of cations, which left at least one face grooved or stepped, with its outer plane only partly filled. Its layers here are equal groups of cations in order of their heights as cut, and one may span two planes.", "r²SCAN+rVV10": 3.98, "one-shot HSE06": 5.19}], "agreement": {"margin": 0.05, "one-shot HSE06 against r²SCAN+rVV10": {"on_each_member's_sign": {"agree": 3, "disagree": 0}, "on_each_pair's_order": {"agree": 2, "disagree": 0, "too_close_to_tell": 1}, "mean_difference": 1.21, "mean_absolute_difference_as_percent_of_the_mean_size": 30.1, "mean_absolute_difference_in_changes_between_members_as_percent_of_their_mean_size": 3.4}}}, {"quantity": "the crystal's ionisation energy through the film's faces, as their mean, in eV", "methods_and_checks": ["Single points, in VASP unless another code is named, on r²SCAN+rVV10 structures that the learned potential PET-MAD searched, at 0 K with static nuclei. One-shot HSE06 is HSE06's energy and levels on r²SCAN+rVV10's orbitals, without self-consistency. The crystals' ionisation energies in HSE06, one-shot or self-consistent, against 9 from photoemission on oxides and GaN: 7% off on average (our mark is 10%), and 3 are too large in size; the changes between them are 71% off (mark 50%), and 24 of 27 go the right way. This missed our marks. A search with twice the effort, from another seed, found a lower form, by over 0.02 J/m², in 0 of 40 bare films that keep their phase. The largest gain was 0.00 J/m², or 0% of their mean surface energy. The records give the forms so found, but a film with no such start may have missed as much. One-shot gaps are wider than self-consistent ones by 10% in TiO2, 32% in CeO2, and within 5% of them in our other compounds that had both."], "members": [{"member": "HfO2", "note": "It was cut through a plane of cations, which left at least one face grooved or stepped, with its outer plane only partly filled. Its layers here are equal groups of cations in order of their heights as cut, and one may span two planes.", "r²SCAN+rVV10": 7.26, "one-shot HSE06": 8.02}, {"member": "ZrO2", "note": "It was cut through a plane of cations, which left at least one face grooved or stepped, with its outer plane only partly filled. Its layers here are equal groups of cations in order of their heights as cut, and one may span two planes.", "r²SCAN+rVV10": 7.07, "one-shot HSE06": 7.82}, {"member": "Hf0.5Zr0.5O2", "note": "It was cut through a plane of cations, which left at least one face grooved or stepped, with its outer plane only partly filled. Its layers here are equal groups of cations in order of their heights as cut, and one may span two planes.", "r²SCAN+rVV10": 7.15, "one-shot HSE06": 7.9}], "agreement": {"margin": 0.05, "one-shot HSE06 against r²SCAN+rVV10": {"on_each_member's_sign": {"agree": 3, "disagree": 0}, "on_each_pair's_order": {"agree": 3, "disagree": 0}, "mean_difference": 0.753, "mean_absolute_difference_as_percent_of_the_mean_size": 10.5, "mean_absolute_difference_in_changes_between_members_as_percent_of_their_mean_size": 5.3}}}, {"quantity": "the mean surface stress, in N/m", "methods_and_checks": ["Single points, in VASP unless another code is named, on r²SCAN+rVV10 structures that the learned potential PET-MAD searched, at 0 K with static nuclei. One-shot HSE06 is HSE06's energy and levels on r²SCAN+rVV10's orbitals, without self-consistency. It hasn't been checked against measurements. A search with twice the effort, from another seed, found a lower form, by over 0.02 J/m², in 0 of 40 bare films that keep their phase. The largest gain was 0.00 J/m², or 0% of their mean surface energy. The records give the forms so found, but a film with no such start may have missed as much."], "members": [{"member": "HfO2", "note": "It was cut through a plane of cations, which left at least one face grooved or stepped, with its outer plane only partly filled. Its layers here are equal groups of cations in order of their heights as cut, and one may span two planes.", "r²SCAN+rVV10": 1.75}, {"member": "ZrO2", "note": "It was cut through a plane of cations, which left at least one face grooved or stepped, with its outer plane only partly filled. Its layers here are equal groups of cations in order of their heights as cut, and one may span two planes.", "r²SCAN+rVV10": 1.57}, {"member": "Hf0.5Zr0.5O2", "note": "It was cut through a plane of cations, which left at least one face grooved or stepped, with its outer plane only partly filled. Its layers here are equal groups of cations in order of their heights as cut, and one may span two planes.", "r²SCAN+rVV10": 1.63}]}]}